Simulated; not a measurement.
{"material": "amorphous Zn₅₆Sn₄₄ oxide", "family": "amorphous oxide semiconductors", "design": {"base": "Sn", "second": "Zn", "second_percent": 56, "third": null, "third_percent": 0, "fourth": null, "fourth_percent": 0}, "nominal_atomic_percent": {"O": 59.02, "Sn": 18.03, "Zn": 22.95}, "method": "One cell of this glass, which learned potentials quenched from the melt and DFT then relaxed. One cell's values scatter about the glass's. Springs kept the hot anions from pairing. So fast a quench leaves more disorder than a real glass has, and the composition may really crystallise or unmix. VASP then calculated the cells in r²SCAN+rVV10 at one k-point, without spin. A cell counts as relaxed if no force is over 0.15 eV/Å. A learned potential proposes how the ions follow a strain or a field, and directions in which it slides are pinned. That can leave one cell's modulus a fifth too high. The moduli are Voigt's averages, an upper bound. Neighbours are counted within 1.32 times the cation's usual distance to its three nearest anions, and their means are over the cations. The mean bond length averages each kind of bond's median. The formation energy is from the elements' crystals and molecules, whose runs had their own cutoff and k-meshes, with no correction. The electrons' responses are plain r²SCAN's. The spectrum is of independent electrons on a finer mesh, with the empty bands raised by HSE06's shift. Tauc's line is fitted where α is 30,000 to 200,000 per cm, and no gap is given where it ends well below the cells' lowest transitions. The index is at 633 nm, from ε∞ in a finite field, with that spectrum's dispersion.", "check_against_measurements": {"summary": "Against measurements on dense films and bulk glasses of oxides and oxynitrides, this method's mean error, and its root-mean-square error in a change, were: density 1% low and 5% (45 cases); Young's modulus 18% low and 21% (29 cases); index 1% high and 3% (34 cases); dielectric constant κ 3% low and 37% (76 cases); Tauc gap 13% low and 23% (31 cases, and 1 with no value). Over amorphous materials of all sorts, they were 1% high and 2% for 50 bond lengths, and 1% high and 13% for 53 coordination numbers. No formation energy or thermal conductivity was compared.", "properties": {"density": {"bar": "met", "least_change_taken_as_resolved": "12%"}, "Young's modulus": {"bar": "missed, with an error in a change of 21% (23% among films), against a bar of 11% and 64% for predicting no change", "least_change_taken_as_resolved": "26%"}, "refractive index": {"bar": "missed, with an error in a change of 4.1% among films, against a bar of 3.5% and 19% for predicting no change", "least_change_taken_as_resolved": "7%"}, "dielectric constant κ": {"bar": "missed, with an error in a change of 37% (45% among films), against a bar of 15% and 90% for predicting no change", "least_change_taken_as_resolved": "57%"}, "mean bond length": {"bar": "missed, with an error in a change of 2.7% among films, against a bar of 2% and 22% for predicting no change", "least_change_taken_as_resolved": "4%"}, "mean coordination number": {"bar": "missed, with an error in a change of 13% (15% among films), against a bar of 10% and 69% for predicting no change", "least_change_taken_as_resolved": "17%"}}}, "atoms_in_the_cell": {"O": 59, "Sn": 18, "Zn": 23}, "density_g_per_cm3": 6.175, "youngs_modulus_gpa": 110.441, "mean_coordination": 4.976, "mean_bond_length_angstrom": 2.03, "formation_energy_ev_per_atom": -1.678, "bulk_modulus_gpa": 122.708, "shear_modulus_gpa": 40.904, "failures": [], "structure_from_the_learned_potential": {"cubic_cell_side_angstrom": 10.748, "positions_angstrom": {"O": [[1.461, 9.421, 0.616], [3.566, 5.982, 7.566], [10.172, 1.458, 7.419], [5.549, 9.55, 8.007], [7.76, 0.123, 9.285], [0.804, 9.68, 6.277], [2.421, 8.217, 8.68], [5.206, 4.081, 5.945], [10.484, 10.215, 9.297], [3.691, 3.736, 0.255], [8.819, 8.363, 8.349], [4.19, 9.55, 10.629], [5.248, 2.858, 3.104], [6.861, 8.783, 10.742], [3.194, 8.195, 2.712], [2.186, 0.828, 8.759], [4.838, 10.195, 2.83], [6.08, 7.057, 7.654], [2.405, 7.049, 5.235], [1.037, 2.42, 0.094], [9.68, 8.286, 0.762], [10.016, 4.123, 5.348], [3.371, 5.479, 3.495], [7.332, 2.619, 7.021], [5.154, 1.506, 5.978], [0.479, 3.718, 7.95], [5.307, 6.785, 4.839], [10.569, 2.611, 3.176], [4.31, 6.71, 10.233], [7.475, 4.401, 4.335], [5.117, 1.457, 9.2], [0.197, 8.13, 3.365], [6.558, 0.561, 1.014], [9.225, 2.883, 9.807], [6.18, 7.83, 2.481], [3.333, 1.133, 1.176], [9.481, 0.246, 0.968], [8.292, 10.138, 6.423], [5.644, 5.314, 1.828], [0.476, 5.227, 3.472], [7.313, 5.992, 10.286], [0.221, 6.751, 7.24], [8.754, 6.101, 2.649], [8.63, 9.553, 3.085], [1.618, 1.723, 5.487], [3.476, 9.614, 5.354], [2.244, 4.308, 5.895], [8.703, 5.166, 7.709], [1.841, 5.338, 9.538], [3.283, 3.136, 8.198], [6.224, 9.355, 5.217], [7.535, 1.465, 3.84], [1.418, 6.526, 1.288], [8.379, 3.399, 1.701], [2.508, 3.053, 2.969], [1.398, 10.744, 2.895], [8.356, 7.333, 5.518], [9.908, 5.535, 10.396], [5.666, 4.214, 8.878]], "Sn": [[5.273, 2.72, 7.591], [5.811, 10.471, 9.883], [4.692, 8.554, 4.073], [10.598, 9.629, 2.05], [3.155, 9.919, 1.598], [1.568, 2.117, 7.411], [1.771, 6.797, 3.274], [3.855, 5.567, 5.561], [5.975, 6.92, 0.644], [0.313, 4.019, 9.937], [7.205, 8.415, 6.812], [8.768, 9.362, 10.157], [9.254, 4.208, 3.335], [4.015, 4.143, 2.179], [3.826, 4.884, 9.336], [6.363, 2.786, 4.803], [1.18, 3.507, 4.414], [10.019, 10.2, 7.325]], "Zn": [[4.86, 10.437, 6.403], [6.6, 5.968, 3.503], [9.651, 6.573, 8.711], [1.821, 9.858, 9.447], [9.013, 7.73, 3.773], [1.862, 10.596, 4.846], [10.211, 6.491, 1.342], [10.335, 1.244, 10.278], [8.23, 1.786, 8.514], [8.143, 1.516, 1.875], [1.547, 5.39, 7.412], [9.571, 5.961, 6.067], [2.159, 7.222, 10.428], [1.707, 8.032, 6.769], [7.787, 10.515, 4.597], [3.309, 1.88, 10.103], [5.112, 1.265, 2.119], [6.954, 5.523, 8.323], [9.251, 3.411, 6.964], [8.145, 4.402, 0.141], [4.387, 7.84, 8.398], [6.88, 9.606, 2.017], [1.416, 1.846, 1.972]]}}, "structure_relaxed_by_dft": {"cubic_cell_side_angstrom": 10.723, "positions_angstrom": {"O": [[1.456, 9.387, 0.602], [3.556, 5.97, 7.554], [10.151, 1.47, 7.395], [5.535, 9.535, 7.996], [7.745, 0.116, 9.26], [0.775, 9.655, 6.223], [2.409, 8.201, 8.645], [5.193, 4.08, 5.941], [10.463, 10.186, 9.261], [3.696, 3.723, 0.254], [8.778, 8.335, 8.328], [4.186, 9.507, 10.604], [5.241, 2.859, 3.111], [6.853, 8.764, 0.002], [3.189, 8.166, 2.701], [2.219, 0.81, 8.689], [4.809, 10.182, 2.832], [6.053, 7.038, 7.633], [2.388, 7.021, 5.224], [1.051, 2.4, 0.061], [9.671, 8.255, 0.756], [10.007, 4.102, 5.331], [3.363, 5.457, 3.492], [7.303, 2.602, 6.985], [5.104, 1.508, 5.957], [0.48, 3.719, 7.933], [5.298, 6.771, 4.841], [10.539, 2.573, 3.163], [4.293, 6.702, 10.221], [7.465, 4.38, 4.343], [5.124, 1.462, 9.185], [0.2, 8.106, 3.362], [6.541, 0.568, 1.013], [9.196, 2.876, 9.788], [6.167, 7.83, 2.489], [3.326, 1.123, 1.158], [9.464, 0.241, 0.957], [8.26, 10.129, 6.415], [5.638, 5.31, 1.837], [0.478, 5.197, 3.434], [7.29, 5.993, 10.262], [0.211, 6.747, 7.227], [8.714, 6.088, 2.666], [8.628, 9.541, 3.078], [1.614, 1.709, 5.463], [3.456, 9.56, 5.36], [2.238, 4.287, 5.882], [8.685, 5.129, 7.695], [1.835, 5.331, 9.528], [3.274, 3.135, 8.182], [6.21, 9.343, 5.198], [7.525, 1.47, 3.83], [1.416, 6.504, 1.282], [8.379, 3.399, 1.688], [2.508, 3.035, 2.948], [1.401, 10.711, 2.88], [8.328, 7.312, 5.513], [9.877, 5.524, 10.377], [5.658, 4.2, 8.866]], "Sn": [[5.25, 2.716, 7.575], [5.801, 10.448, 9.87], [4.686, 8.531, 4.06], [10.577, 9.602, 2.042], [3.146, 9.889, 1.591], [1.575, 2.129, 7.38], [1.768, 6.773, 3.262], [3.846, 5.555, 5.557], [5.959, 6.917, 0.655], [0.311, 4.016, 9.916], [7.175, 8.399, 6.798], [8.753, 9.328, 10.13], [9.231, 4.189, 3.334], [4.016, 4.133, 2.174], [3.819, 4.882, 9.321], [6.35, 2.776, 4.809], [1.184, 3.485, 4.391], [9.99, 10.19, 7.297]], "Zn": [[4.838, 10.414, 6.392], [6.605, 5.961, 3.515], [9.618, 6.558, 8.695], [1.818, 9.84, 9.414], [8.995, 7.72, 3.78], [1.867, 10.566, 4.822], [10.177, 6.462, 1.355], [10.302, 1.237, 10.231], [8.161, 1.798, 8.516], [8.137, 1.517, 1.865], [1.541, 5.395, 7.397], [9.543, 5.934, 6.059], [2.138, 7.218, 10.396], [1.704, 8.03, 6.743], [7.779, 10.499, 4.592], [3.292, 1.876, 10.07], [5.093, 1.27, 2.127], [6.94, 5.509, 8.3], [9.249, 3.375, 6.952], [8.113, 4.395, 0.126], [4.374, 7.837, 8.387], [6.883, 9.6, 2.022], [1.402, 1.838, 1.949]]}}, "run_times": ["melt and quench on the learned potential PET-MAD-S 1.6, 6 runs (100 atoms): 2,194 to 3,974 s each on 16 vCPUs (AMD EPYC, Intel Xeon).", "r²SCAN+rVV10 relaxation in VASP, 6 runs (100 atoms): 642 to 999 s each on 16 vCPUs (AMD EPYC, Intel Xeon).", "r²SCAN response to a field in VASP, 4 runs (100 atoms): 1,640 to 2,784 s each on 16 vCPUs (AMD EPYC, Intel Xeon).", "r²SCAN+rVV10 force constants in VASP, 4 runs (100 atoms): 1,565 to 1,866 s each on 16 vCPUs (AMD EPYC, Intel Xeon).", "r²SCAN+rVV10 elastic constants in VASP, 6 runs (100 atoms): 2,161 to 3,157 s each on 16 vCPUs (AMD EPYC, Intel Xeon).", "HSE06 levels in VASP, 4 runs (100 atoms): 228 to 518 s each on 16 vCPUs (AMD EPYC, Intel Xeon).", "r²SCAN optical spectrum in VASP, 4 runs (100 atoms): 1,536 to 2,891 s each on 16 vCPUs (AMD EPYC, Intel Xeon)."]}